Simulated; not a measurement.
{"formula": "WSi2", "space_group": "I4/mmm", "property": "dilute substitutional solute", "of": {"solute": "Mg"}, "method": {"name": "r²SCAN supercell, relaxed in a fixed cell and corrected for its strain", "program": "dft", "known_error": "In pure non-magnetic metals, plain r²SCAN missed 22 measured heats of solution by 0.13 eV on average and up to 0.5, 32 changes of volume by 0.6 Å³ and up to 3.8, with transition metals' the worst, and 18 bindings with a vacancy by 0.07 eV and up to 0.2, and all three heats at saturation were 0.3 to 0.7 eV too high; no compound was checked."}, "notes": ["One atom of Mg took the place of one of Si or W in a supercell of 60 atoms that repeats every 10.2 Å, and the atoms were relaxed in the fixed cell. Each of two unlike sites was calculated.", "No site between the atoms was calculated. Each relaxation kept its starting symmetry, so a lower form with less would have been missed. Zero-point motion and the entropy of vibrations are left out.", "The values leave out spin–orbit coupling."], "caution": "Some of these results are doubtful; see the notes after them.", "values": {"replaces": "Si", "heat_of_solution_from_its_element_eV": 0.89, "chemical_potential_of_the_replaced_atom_for_that_heat_from_its_element_eV": -0.46, "heat_of_solution_at_saturation_eV": 0.97, "change_of_volume_Å3_per_solute_atom": 4.7, "strongest_binding_with_a_neighbouring_vacancy_that_is_not_rare_at_that_chemical_potential_eV": null}, "structure": {"cell": {"a": 3.212, "c": 7.803}, "sites": [["W", "2a", 0, 0, 0], ["Si", "4e", 0, 0, 0.3349]], "relaxed_in": "r²SCAN", "starting_structure": "a measured one from the Crystallography Open Database"}, "ground_state": {"method": "r²SCAN", "program": "dft", "energy_above_hull_meV_per_atom": 0, "magnetic_order": "none"}, "notes_on_the_results": {"notes": ["With a vacancy of Si at 2.63 Å, a check fails. The electrons or holes that it frees crowd the bands of so small a supercell, which can make its energy far too high. So any figure below for the binding energy is only as calculated, and doesn't count as a value.", "Its heat of solution on Si is 0.89 eV, counted from hcp Mg (space group P6_3/mmc). That is for the growth of the host that favours the solute most, with a chemical potential, counted from the element at 0 K, of −0.46 eV for Si, in equilibrium with solid W₃Si₄ from Alexandria. It would be 2.29 eV on W, in the growth that favours each. So those differences aren't site preferences. In a growth in which the host is poorest in Si, the Mg prefers the site of Si to that of W by 2.31 eV. In a growth in which the host is poorest in W, the Mg prefers the site of Si to that of W by 0.94 eV. At saturation the heat on Si is 0.97 eV, with chemical potentials, counted from the elements at 0 K, of −0.08 eV for Mg and −0.46 eV for Si, in equilibrium with solid W₃Si₄ from Alexandria and solid Mg₂Si from the Materials Project. That heat depends on how stable solid W₃Si₄ really is, for which only a predicted structure was used. The higher that is, the less dissolves.", "Relaxing moves the nearest atoms: 5 Si by under 0.01 Å on average; 5 W by 0.08 Å outwards on average. By the cell's stress and the host's bulk modulus, each atom of Mg would swell the crystal by 4.7 Å³, or 35% of a mean atom's volume. For the fixed cell's strain, 0.01 eV has been taken off its energy there. No moment was put on the solute.", "Its binding energy with a vacancy of Si at 2.63 Å is −0.31 eV, so they repel. There the Mg, which is on Si, moves 0.30 Å towards the empty site. With other neighbours it is 0.30 eV for W at 2.61 Å, 0.23 eV for W at 2.61 Å and −0.83 eV for Si at 2.58 Å. Each is counted from the solute and the vacancy in cells of their own, with every cell corrected for its strain. A lone vacancy takes 1.91 eV on Si and 3.13 eV on W, in the growth for which the heat of solution is given. A kind that takes over 0.3 eV more than the cheapest is rare, and its binding doesn't count.", "With a vacancy of W at 2.61 Å, a check fails. The electrons or holes that it frees crowd the bands of so small a supercell, which can make its energy far too high. That bears on no value, but does on any figure above for that site or pair.", "The remaining notes are on the crystal's structure and ground state.", "Learned potentials relaxed some other structures of this formula and put them higher, and DFT didn't calculate them, so one may still be lower."]}, "run_times": {"this_property": ["Choice of a supercell: 3 s on 16 vCPUs (AMD EPYC).", "r²SCAN single point (3 atoms, 4,000 k-points): 46 s on 4 vCPUs (Intel Xeon 6975P-C).", "r²SCAN single point, 18 runs: from 13 s (3 atoms, 4,000 k-points) to 3.7 min (59 atoms, 200 k-points) on 16 vCPUs (AMD EPYC), summing to 22 min.", "r²SCAN relaxation in a fixed cell, 16 runs (3×3×3 k-mesh): from 20 s to 81 s (both of those: 59 atoms, 6 steps) on 16 vCPUs (AMD EPYC), summing to 10 min.", "Together these used 8.5 vCPU-hours.", "Its runs, timed or not, include those on the perfect crystal, but not any shared ones behind its elements' energies and its competing phases."]}}